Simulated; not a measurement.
{"formula": "TlCuNpSe3", "space_group": "Cmcm", "property": "refractive index and optical absorption", "method": {"name": "r²SCAN+rVV10 by independent particles, moved to HSE06's gap, without excitons, local fields, phonons or spin–orbit coupling", "program": "dft", "known_error": "We have no test on magnets, and in our tests on 54 other crystals with direct gaps over 1.2 eV, it missed the refractive index measured below the gap by 3% on average."}, "notes": ["In a magnet one shift for all transitions is crude, and those within an ion's own shell, which colour many such crystals, are missing. With Tl and Np, spin–orbit coupling could lower the edge by anything from almost nothing to about 1.2 eV, and no value from this spectrum is corrected for that. If p, d or f levels of Tl and Np form a band edge, spin–orbit coupling mixes them, which can brighten a weak or forbidden transition, though not one that parity forbids, and can shrink the spread between polarisations. r²SCAN+rVV10 misplaces the f levels of Np, so the transitions from or to them are unreliable.", "Spin–orbit coupling, which is left out, splits a partly filled f shell, and may change the gap and this spectrum markedly.", "The onsets share the error of HSE06's gap. We have no test on such magnets, and in our tests on four magnetic dioxides of actinides HSE06 missed the measured gap by 0.3 eV on average.", "The remaining notes are on the crystal's structure and ground state.", "A partly filled 5f shell has several states in r²SCAN, and a calculation can end in one that is up to 0.1 eV per atom above the lowest, with another gap and another ranking of the magnetic orders.", "The ground state's moments on neptunium are the spins alone, without the orbital moments that spin–orbit coupling brings. The real moments on neptunium, and their order, may be quite different, or they may vanish.", "r²SCAN puts the filled 5f levels of neptunium too high and the empty ones too low, so the real gap may be much wider than r²SCAN's.", "r²SCAN+rVV10 can choose the wrong magnetic order, or give one to a crystal that really has none."], "caution": "Some of these results are doubtful; see the notes after them.", "structure": {"cell": {"a": 4.074, "b": 14.24, "c": 10.623}, "sites": [["Tl", "4c", 0, 0.2522, 0.25], ["Cu", "4c", 0, 0.5357, 0.25], ["Np", "4a", 0, 0, 0], ["Se", "4c", 0, 0.9354, 0.25], ["Se", "8f", 0, 0.3693, 0.5611]], "relaxed_in": "r²SCAN+rVV10", "starting_structure": "a calculated one from the Alexandria database"}, "values": {"refractive_index_at_long_wavelengths": 2.95, "electronic_permittivity": 8.68, "refractive_index_at_589_nm": 3.46, "refractive_index_at_589_nm_by_polarisation": {"along a": 3.5, "along b": 3.03, "along c": 3.81}, "birefringence_at_long_wavelengths": 0.279, "birefringence_at_589_nm": 0.785, "abbe_number": null, "onset_of_direct_absorption_at_1_per_μm_eV": 1.69, "onset_above_band_gap_eV": 0.27, "onset_of_direct_absorption_at_10_per_μm_eV": 1.99, "direct_absorption_at_589_nm_per_μm": 15, "efficiency_of_an_ideal_solar_cell_0.5_μm_thick_by_direct_absorption_percent": 23.8}, "ground_state": {"method": "r²SCAN+rVV10", "program": "dft", "energy_above_hull_meV_per_atom": 0, "magnetic_order": "antiferromagnetic"}, "notes_on_the_results": {"notes": ["Every transition is moved up by 0.69 eV, which makes the least direct gap 1.60 eV, as in HSE06. The band gap in HSE06 is 1.42 eV, and without phonons nothing is absorbed between the two.", "The transition across r²SCAN+rVV10's least direct gap is forbidden or nearly so: its Kane energy 2|p|²/m is under 0.01 eV. The first transition at that point whose mean Kane energy is 1 eV or more lies 2.01 eV higher.", "Some polarisation reaches 1 per μm at 1.63 eV, and at 1.75 eV all of them do, a spread of 0.11 eV. By axis, it is first reached at 1.75 eV along a, 1.63 eV along b and 1.72 eV along c.", "Up to 9 eV, the mean ε₂, smoothed by 0.1 eV, has peaks of 4.9 at 2.3 eV and 11 at 4.9 eV.", "Light of 589 nm lies above the direct gap, so the index there is the real part of a complex one, which we haven't tested and which can change fast with the wavelength. The mean index doesn't rise from 656 nm to 486, where it is 3.58 and 2.97, so it has no Abbe number.", "Sunlight (AM1.5G) offers 32.0 mA/cm² above the band gap of 1.42 eV, of which a film 500 nm thick on a mirror, with no reflection at its front, absorbs 23.2 by direct transitions. With only the radiative loss of a perfect absorber with that gap, a film's efficiency would be 23.8%.", "The order of its spins splits polarisations that the given structure makes alike, so the spread of the onsets is unsure, and the birefringence may owe something to that order.", "The remaining notes are on the crystal's structure and ground state.", "The ground state's band edges weren't searched for again with spin–orbit coupling, so its gap with that may be too wide."]}, "run_times": {"this_property": ["HSE06 single point with band energies (24 atoms, 12 k-points, bands at 7 k-points, spin-polarised): 17 min on 32 vCPUs (Intel Xeon).", "PBEsol+U single point (24 atoms, 4 k-points, spin-polarised): 3.8 min on 16 vCPUs (Intel Xeon).", "PBEsol+U single point (24 atoms, 4 k-points, spin-polarised): 42 s on 4 vCPUs (Intel Xeon).", "PBEsol+U search for the lowest filling of the orbitals (24 atoms, 4 k-points, spin-polarised, light settings): 10 min on 4 vCPUs (Intel Xeon).", "HSE06 single point with band energies, with its SCF unconverged, 2 runs (24 atoms, 12 k-points, bands at 7 k-points, spin-polarised): 9.5 to 16 min each on 32 vCPUs (Intel Xeon).", "r²SCAN+rVV10 single point with independent-particle optics, 2 runs (24 atoms, 72 k-points, spin-polarised): 5.5 min (1 k-point for the optics, 84 empty bands) and 58 min (160 empty bands, k·p interpolation between the k-points) on 32 vCPUs (Intel Xeon).", "Together these used 58 vCPU-hours."]}}